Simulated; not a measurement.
{"formula": "Sr2ZnInN", "space_group": "P2_1/m", "property": "electric field gradients and quadrupole couplings", "method": {"name": "r²SCAN+rVV10", "program": "dft", "known_error": "In our tests on 74 crystals, 83 quadrupole couplings of various elements lay typically 10% from the measured ones, and within 25% four times in five, though small ones can be far off."}, "notes": ["The gradients are for atoms at rest. Vzz is the tensor's principal value of largest size. A coupling is the size of eQVzz/h, for the isotope's tabulated quadrupole moment Q (Stone, IAEA, INDC(NDS)-0833, 2021). A site's number counts its element's sites in the structure's order.", "Spin–orbit coupling is left out, which can move the gradients at and beside In. In our tests it moved some heavy elements' by next to nothing, and Bi's in Bi₂Se₃ by over half."], "caution": "Some of these results are doubtful; see the notes after them.", "structure": {"cell": {"a": 7.757, "b": 3.84, "c": 9.37, "beta": 114.77}, "sites": [["Sr", "2e", 0.186, 0.25, 0.369], ["Sr", "2e", 0.1867, 0.25, 0.9836], ["Zn", "2e", 0.5554, 0.25, 0.7333], ["In", "2e", 0.6958, 0.25, 0.2769], ["N", "2e", 0.8277, 0.25, 0.8238]], "relaxed_in": "r²SCAN+rVV10", "starting_structure": "a calculated one from the Alexandria database"}, "values": {"sites": {"Sr1": {"Vzz_1e21_V_per_m2": 5.45, "asymmetry": 0.56, "isotope": "87Sr", "quadrupole_coupling_size_MHz": 40.2, "highest_NQR_line_MHz": 6.53}, "Sr2": {"Vzz_1e21_V_per_m2": -1.04, "asymmetry": 0.3, "isotope": "87Sr", "quadrupole_coupling_size_MHz": 7.66, "highest_NQR_line_MHz": 1.27}, "Zn": {"Vzz_1e21_V_per_m2": -14.0, "asymmetry": 0.45, "isotope": "67Zn", "quadrupole_coupling_size_MHz": 41.3, "highest_NQR_line_MHz": 11.9}, "In": {"Vzz_1e21_V_per_m2": -20.0, "asymmetry": 0.2, "Vzz_axis": "at 47° to its shortest bond (to Zn)", "isotope": "115In", "quadrupole_coupling_size_MHz": 373, "highest_NQR_line_MHz": 61.9}, "N": {"Vzz_1e21_V_per_m2": 2.36, "asymmetry": 0.46, "isotope": "14N", "quadrupole_coupling_size_MHz": 1.16, "highest_NQR_line_MHz": 1.01}}}, "ground_state": {"method": "r²SCAN+rVV10", "program": "dft", "energy_above_hull_meV_per_atom": 77, "magnetic_order": "none"}, "notes_on_the_results": {"notes": ["By Löwdin's projections, In's p orbital along the axis of Vzz holds 1.06 electrons, and the two across it 0.71 each on average. These counts move charge from anions to cations, so they compare only between sites with like neighbours, and to about 0.03 electron. In our tests such counts followed large changes of a gradient, but not always those of about 10%.", "At Sr1, Sr2, Zn and N, a coarser mesh of k-points may change the gradient by up to a quarter, or by 0.04 × 10²¹ V/m² where it is small."]}, "run_times": {"this_property": ["r²SCAN+rVV10 single point with electric field gradients, 2 runs (10 atoms): 19 s (784 k-points) and 35 s (1,620 k-points) on 16 vCPUs (AMD EPYC).", "r²SCAN+rVV10 single point (10 atoms, 378 k-points): 18 s on 16 vCPUs (AMD EPYC).", "Together these used 19 vCPU-minutes."]}}